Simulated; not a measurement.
{"formula": "MgCoIrGa", "space_group": "F-43m", "property": "magnetic ordering temperature, exchange couplings and magnons", "method": {"name": "r²SCAN linear response, with a classical Monte Carlo", "program": "The DFT code and UppASD 6.0.2"}, "notes": ["The spins are turned slightly, with all the electrons free to relax, and the energy is mapped on E = −Σ J e·e over pairs of unit vectors, so a positive J favours parallel spins.", "The Curie–Weiss temperature is much rougher than an ordering temperature, and can have the wrong sign where couplings compete.", "A coupling's neighbours are the number of such pairs that an atom of its first site has, on average.", "The values leave out spin–orbit coupling.", "The remaining notes are on the crystal's structure and ground state.", "r²SCAN puts the magnetic metals Cr, Fe and Co too low in energy beside many of their compounds, so one that has been made can seem unstable, most of all where that element is among its competing phases.", "r²SCAN can give a metal moments that are too large, or that the real one lacks, and can choose the wrong order."], "caution": "Some of these results are doubtful; see the notes after them.", "structure": {"cell": {"a": 6.014}, "sites": [["Mg", "4a", 0, 0, 0], ["Co", "4c", 0.25, 0.25, 0.25], ["Ir", "4d", 0.75, 0.75, 0.75], ["Ga", "4b", 0.5, 0.5, 0.5]], "relaxed_in": "r²SCAN", "starting_structure": "a calculated one from the Open Quantum Materials Database"}, "values": {"neel_temperature_K": 526, "mean_field_temperature_K": 675, "curie_weiss_temperature_K": -513, "model_keeps_the_order": true, "magnon_bandwidth_meV": 365, "fastest_magnon_speed_km_per_s": 210, "mean_spins_with_what_they_induce_μB": {"Co": 1.01}, "chief_couplings": [{"pair": "Co–Co", "distance_Å": 4.25, "neighbours": 6, "spins": "opposed", "J_meV": -0.7}, {"pair": "Co–Co", "distance_Å": 4.25, "neighbours": 6, "spins": "parallel", "J_meV": -0.1}, {"pair": "Co–Co", "distance_Å": 6.01, "neighbours": 6, "spins": "opposed", "J_meV": -26.0}, {"pair": "Co–Co", "distance_Å": 7.37, "neighbours": 24, "spins": "half opposed", "J_meV": 0.6}, {"pair": "Co–Co", "distance_Å": 8.51, "neighbours": 6, "spins": "parallel", "J_meV": 1.5}, {"pair": "Co–Co", "distance_Å": 8.51, "neighbours": 6, "spins": "parallel", "J_meV": 0.6}, {"pair": "Co–Co", "distance_Å": 9.51, "neighbours": 24, "spins": "half opposed", "J_meV": 0.5}, {"pair": "Co–Co", "distance_Å": 11.25, "neighbours": 24, "spins": "half opposed", "J_meV": -0.22}, {"pair": "Co–Co", "distance_Å": 11.25, "neighbours": 24, "spins": "half opposed", "J_meV": -0.08}]}, "ground_state": {"method": "r²SCAN", "program": "dft", "energy_above_hull_meV_per_atom": 86, "magnetic_order": "antiferromagnetic"}, "notes_on_the_results": {"notes": ["In this calculation it is a metal.", "All of one atom's couplings add up to: Co +170 meV. In such a sum each counts as positive where it favours this order. The model fades them out between 12 and 24 Å, and each sum is of the faded ones, though the chief couplings are given whole. Pairs that the crystal's symmetry relates have different couplings in this order, which no Heisenberg model on a rigid lattice would give. The couplings are therefore averaged, and then add up to: Co +175 meV. In the model, parallel spins lie 154 meV per spin above this order, with the structure held.", "In the model this order is stable against every small turn, so no spiral, canting or other order lies lower. That is for the averaged couplings. With those that were calculated, a small turn lowers this order's energy. But the DFT code, with all the couplings that its k-mesh gives and none faded out, warned that the order is unstable. So it is doubtful that the order holds, though the model keeps it.", "Moments this small change their size as they turn, which the model leaves out, so the temperatures may be wrong by a factor of two or more.", "The magnons are from linear spin-wave theory without anisotropy. The higher magnons would be broadened by the electrons' spin flips. The model holds these small moments at a fixed size, so its magnons may be far off.", "The response is on a k-mesh of 864 points, with a smearing of 0.1 eV.", "A metal's distant couplings converge slowly. In our test on 142 metals of up to 16 atoms, by the force theorem, a k-mesh 1.5 times as fine, with the couplings faded out by 36 Å, changed the mean-field temperature by a median 1%. It changed those stiffnesses and magnon speeds that we would give as values by a median 3%, and one in ten by over 14%, and it reversed the order's stability against small turns in 9 of the metals."]}, "run_times": {"this_property": ["r²SCAN single point (8 atoms, 196 k-points, spin-polarised, light settings): 16 s on 4 vCPUs (Intel Xeon).", "r²SCAN single point with exchange couplings (8 atoms, 864 k-points, spin-polarised): 6.3 min on 8 vCPUs (Intel Xeon).", "UppASD, classical Heisenberg Monte Carlo temperature scan with the model's ground state and spin waves (2 spins and 1,054 couplings per cell, supercells of some thousands of spins): 8.3 min on 2 vCPUs (AMD EPYC).", "Together these used 68 vCPU-minutes."]}}